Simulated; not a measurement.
{"formula": "DyVO3", "space_group": "P2_1/c", "property": "orbital make-up of the electronic states", "method": {"name": "r²SCAN+U (U = 1 eV on V), with Löwdin's projections of the states", "program": "our DFT code", "known_error": "In our tests on eleven compounds of Cr to Ni, VASP's U, which acts on other orbitals than our DFT code's, gave the d states 1 to 9 points more of the valence edge, in one made the lowest empty state another band's, and moved the d states' centre up by up to 0.4 eV and the anion's p down by up to 0.6 in the five where those were compared, while another choice of orbitals often changes a share by 10 to 60% of itself."}, "notes": ["Our DFT code projects the states on free atoms' orbitals, made orthogonal by Löwdin's method, and our own script averages over energy, so counts and shares are approximate.", "A shell's centre is the mean energy of the middle 80% of its filled states, over all its element's atoms, and its marks are the means around their 10% and 90% points. Its count includes its share of the bonds, so a formally empty shell has one too.", "What a shell has below the lowest energy that is counted, as in the 2s bands of N, O and F, is left out, so its count can be short.", "Energies are from the valence-band top, and states are counted down to −12 eV. A shell may have gaps between its marks, so its centre is a mean and needn't be a level. Weight in a distant band can pull a mark far out, and the centre too.", "The U lowers the filled states of the shell that it acts on and raises the empty ones, so these figures depend on its size.", "The shares of the highest filled and the lowest empty state are means over any states that are degenerate with them. Those within 0.3 eV can differ, since a flatter band nearby can outweigh that state.", "The rest of the states lies in shells that aren't named, such as most elements' outer s, or in no orbital, as between the atoms. Most metals' empty p shells aren't projected on, so their neighbours' counts and shares take in part of that weight.", "The d shell of Dy is wide enough to take in part of the neighbours' states, so its weight in the filled states can be too high.", "The remaining notes are on the crystal's structure and ground state.", "Dy is calculated as trivalent, with its 4f electrons held in the core, so their moment and levels are left out. Its PAW file is pslibrary's, regenerated with an added f projector that was set by agreement with VASP.", "In our tests on oxides, the gap in r²SCAN with a U missed measured ones by 0.5 eV on average, and was about as often too wide as too narrow.", "r²SCAN+U can choose the wrong magnetic order, or give one to a crystal that really has none.", "With a U, an order of the d orbitals can distort a crystal far more than it really does."], "caution": "The crystal's structure or ground state is in some doubt; see the notes after the results.", "values": {"filled_shells": {"Dy 5d": {"electrons_per_atom": 1.2, "centre_eV": -4.76, "lower_mark_eV": -6.2, "upper_mark_eV": -2.9}, "V 3d": {"electrons_per_atom": 3.1, "centre_eV": -2.46, "lower_mark_eV": -5.7, "upper_mark_eV": -0.1}, "O 2p": {"electrons_per_atom": 5.0, "centre_eV": -4.2, "lower_mark_eV": -5.9, "upper_mark_eV": -2.7}}, "shares_within_0.3_eV_of_the_valence_band_top_percent": {"V 3d": 76, "O 2p": 21, "Dy 5d": 2, "the rest": 1}, "shares_within_0.3_eV_of_the_conduction_band_bottom_percent": {"V 3d": 85, "O 2p": 11, "Dy 5d": 3, "the rest": 1}, "shares_of_the_highest_filled_state_percent": {"V 3d": 76, "O 2p": 22, "Dy 5d": 1, "the rest": 1}, "shares_of_the_lowest_empty_state_percent": {"V 3d": 89, "O 2p": 7, "Dy 5d": 3, "the rest": 1}}, "structure": {"cell": {"a": 7.516, "b": 5.271, "c": 5.65, "beta": 90.08}, "sites": [["Dy", "4e", 0.2501, 0.0221, 0.4283], ["V", "2a", 0, 0, 0], ["V", "2b", 0.5, 0, 0], ["O", "4e", 0.0564, 0.1952, 0.6898], ["O", "4e", 0.2502, 0.6124, 0.5389], ["O", "4e", 0.4416, 0.1849, 0.7014]], "relaxed_in": "r²SCAN+U (U = 1 eV on V)", "starting_structure": "a calculated one from the Materials Project"}, "ground_state": {"method": "r²SCAN+U", "program": "our DFT code", "energy_above_hull_meV_per_atom": 0, "magnetic_order_without_4f_moments": "antiferromagnetic"}, "notes_on_the_results": {"notes": ["The remaining notes are on the crystal's structure and ground state.", "The crystal's structure is within 0.1 Å of space group Pnma.", "The crystal's relaxation began in space group Pnma with 20 atoms in the primitive cell, and didn't keep that symmetry.", "The electrons with a U may settle in several states, and this is the lowest that a search found in this cell."]}, "run_times": {"this_property": ["Our DFT code, r²SCAN+U single point with density of states (20 atoms, 100 k-points, 880-point k-mesh for the density of states, spin-polarised): 8.2 min on 16 vCPUs (Intel Xeon)."]}}